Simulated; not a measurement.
{"formula": "MgSiO3", "space_group": "R-3", "property": "relaxed structure and ground state", "method": {"name": "optB88-vdW", "program": "VASP 6.6.1", "in_general": "The crystal is relaxed with density functional theory in VASP, a plane-wave PAW code, using optB88-vdW, a nonlocal van der Waals functional, with spin. DFT starts from a learned potential's guess (PET-MAD or PET-OMat) where that lies near the starting structure, and from the starting structure too where the guess goes far. A few collinear magnetic orders are tried wherever a moment survives, and the relaxation keeps the starting symmetry unless such an order lowers it. All this is at 0 K, for perfectly ordered crystals, without zero-point energy, spin–orbit coupling or a Hubbard U. VASP gives the energies, forces and stresses, and our own optimiser moves the atoms and the cell, with the stress corrected for the finite cutoff."}, "values": {"volume_Å3_per_atom": 8.96, "density_g_per_cm3": 3.72, "formation_energy_eV_per_atom": -2.947, "band_gap_eV": 6.06, "least_direct_gap_eV": 6.17, "magnetic_order": "none"}, "structure": {"cell": {"a": 4.772, "c": 13.633}, "sites": [["Mg", "6c", 0, 0, 0.1398], ["Si", "6c", 0, 0, 0.3427], ["O", "18f", 0.0116, 0.3805, 0.9261]], "relaxed_in": "optB88-vdW", "starting_structure": "a calculated one from the Materials Project", "before_relaxation": {"space_group": "R-3", "cell": {"a": 4.787, "c": 13.729}, "sites": [["Mg", "6c", 0, 0, 0.1396], ["Si", "6c", 0, 0, 0.3421], ["O", "18f", 0.0114, 0.3815, 0.9265]]}}, "notes_on_the_results": {"notes": ["Relaxed MgSiO₃: space group R-3, 10 atoms in the primitive cell, 8.96 Å³ per atom, 3.72 g/cm³", "Neighbours: Mg has 6 O (3 at 2.00 and 3 at 2.19 Å) [MgO₆ octahedron, angles 71 to 101°]. Si has 6 O (3 at 1.78 and 3 at 1.85 Å) [SiO₆ octahedron, angles 81 to 98°]. O has 2 Si at 1.78 and 1.85 Å and 2 Mg at 2.00 and 2.19 Å. The shortest Mg–Si distance is 2.77 Å, Si–Si 2.77 Å and Mg–Mg 2.85 Å.", "Formation energy: −2.947 eV per atom, from hcp Mg (space group P6_3/mmc), Si (space group Fd-3m) and O₂ molecules.", "Magnetism: no moments survive from a start with parallel spins.", "Band gap (optB88-vdW): 6.06 eV, indirect, from a point near k = (0.12, 0.15, 0.06) to Γ. The least direct gap is 6.17 eV, at Γ. Here k is in the reciprocal axes of the conventional cell."]}, "run_times": {"this_calculation": ["VASP, optB88-vdW single point, 2 runs (10 atoms): 21 s (4×4×4 k-mesh, spin-polarised, light settings) and 34 s (245 k-points) on 16 vCPUs (AMD EPYC).", "The learned potential PET-OMat, finite-difference Hessian to precondition DFT's relaxation (10 atoms): 13 s on 4 vCPUs (Intel Xeon).", "VASP, optB88-vdW relaxation (10 atoms, 4×4×4 k-mesh, 3 steps): 47 s on 16 vCPUs (Intel Xeon).", "VASP, optB88-vdW single point with band energies (10 atoms, 100 k-points, bands at 190 k-points): 63 s on 16 vCPUs (AMD EPYC).", "Together these used 45 vCPU-minutes."]}}